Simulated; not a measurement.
{"formula": "C5H5Cs", "space_group": "Pnma", "property": "lattice thermal conductivity", "of": {"temperature_K": 600}, "method": {"name": "the phonons' Boltzmann equation with three-phonon, four-phonon and isotope scattering, and wave-like tunnelling between branches, on forces from r²SCAN+rVV10", "program": "The DFT code, phono3py 4.13 and FourPhonon 1.3, with our own scripts for the force constants", "known_error": "In our tests near 300 K, some in PBEsol, crystals that were too anharmonic for this method or had imaginary modes came out at 0.3 to 4 times the measured value."}, "notes": ["Wavevectors q are in the reciprocal axes of the conventional cell.", "The remaining notes are on the crystal's structure and ground state.", "The gap in r²SCAN+rVV10 is typically 20 to 30% too narrow, by our tests."], "caution": "Some of these results are doubtful; see the notes after them.", "values": {"conductivity_W_per_m_K": null}, "structure": {"cell": {"a": 11.371, "b": 8.57, "c": 5.498}, "sites": [["Cs", "4c", 0.138, 0.25, 0.0188], ["C", "4c", 0.4265, 0.25, 0.0635], ["C", "8d", 0.1026, 0.6165, 0.7011], ["C", "8d", 0.1498, 0.6675, 0.9252], ["H", "4c", 0.4588, 0.25, 0.8786], ["H", "8d", 0.0904, 0.4975, 0.6394], ["H", "8d", 0.1796, 0.5954, 0.075]], "relaxed_in": "r²SCAN+rVV10", "starting_structure": "a measured one from the Crystallography Open Database"}, "ground_state": {"method": "r²SCAN+rVV10", "program": "dft", "energy_above_hull_meV_per_atom": 49, "magnetic_order": "none"}, "notes_on_the_results": {"notes": ["The conductivity isn't settled, since the calculation gives its phonons a mean width of 30.7% of their frequencies, counting none as over 100%, which is too wide for the method, whose limit is 8%. That width may be the method's error, since the crystal has stiff bonds, with phonons up to 3215 cm⁻¹, and where such bonds swing, as in a molecular ion, this method can overstate four-phonon scattering. Without four-phonon scattering, whose calculated rates are unsure once they are so high, the mean width would be 4.8%. The fitted force constants give no imaginary phonon.", "Much of the heat would pass by tunnelling between modes, which this method overestimates in a crystal of weakly bound layers, chains or molecules. The solution itself came to 2.08 W/(m K), as a mean over directions. That and the figures below may be far off, and count as no values. In our tests, crystals that were too anharmonic mostly came out at 0.4 to 0.9 times their measured conductivities, but CuI at 4 times. The force constants were fitted to the forces in 36 randomly displaced supercells, with Born charges found by perturbation theory with r²SCAN.", "By direction, the solution came to 0.78 W/(m K) along a, 2.88 along b and 2.58 along c. The lowest isn't settled, since much of it is tunnelling between modes, which this method overestimates across weakly bound layers or chains. The middle principal value, 2.58, may be too high, since 95% of it is tunnelling between modes, which this method overestimates across weakly bound chains or molecules.", "The heat capacity is 2.17 MJ/(m³ K). In displacements as large as classical thermal motion's, the cubic forces are 19% of the harmonic ones. The strongest bonds set that figure, which says little of a loosely held atom. Over all the modes, most of which carry little heat, the phonons' widths are on average 30.7% of their frequencies, and would be 4.8% without four-phonon scattering. Four-phonon collisions make 33% of the scattering of those that carry the heat.", "Half of the heat is carried by phonons below 29 cm⁻¹, and nine tenths below 79, in a spectrum that reaches 3215 and whose widest gap runs from 1463 to 3148. Half is carried by free paths of over 2.1 nm, in modes that hold 1.3% of the heat capacity. Half is carried by phonons that are faster than 1.4 km/s, and half by those that live longer than 2.0 ps. These medians follow whichever modes still carry the heat, so more scattering can raise them.", "By frequency, 19% of the heat is carried below 20 cm⁻¹, and from there, in steps of 10 cm⁻¹, the shares are 33, 9, 4, 4, 13, 9, 4 and 2%, with 4% above 100. By branch, counted from the lowest at each wavevector, the first 6 carry 17, 25, 9, 4, 6 and 3%, and the other 126 together 36%.", "These are the 8 modes with the largest shares of the heat on this mesh of 105 wavevectors, each with its number of equivalent wavevectors, its frequency, speed and lifetime, and their joint share: branch 2 at q = (0, 1/5, 1/7), ×4, 21 cm⁻¹, 1.5 km/s, 7.6 ps, 4.2%; branch 2 at q = (1/3, 0, 1/7), ×4, 21 cm⁻¹, 1.4 km/s, 6.5 ps, 3.8%; branch 2 at q = (0, 1/5, 0), ×2, 11 cm⁻¹, 1.2 km/s, 19 ps, 3.8%; branch 2 at q = (1/3, 1/5, 1/7), ×8, 24 cm⁻¹, 1.3 km/s, 3.9 ps, 3.1%; branch 3 at q = (0, 0, 1/7), ×2, 23 cm⁻¹, 2.5 km/s, 3.1 ps, 2.7%; branch 1 at q = (1/3, 0, 0), ×2, 14 cm⁻¹, 1.3 km/s, 9.0 ps, 2.7%; branch 1 at q = (0, 1/5, 2/7), ×4, 25 cm⁻¹, 1.9 km/s, 3.8 ps, 2.6%; branch 2 at q = (0, 0, 1/7), ×2, 14 cm⁻¹, 1.5 km/s, 7.3 ps, 2.5%. The modes nearest Γ also stand for the longer waves that the mesh misses, so their shares, and those of the lowest frequencies, depend on the mesh. The four-phonon rates are sampled at random, so the lifetime and share of a mode that is scattered mostly that way can be far off.", "It would be 7% higher without four-phonon scattering, the same with one isotope of each element, and the same by relaxation times, which treat every collision as resisting the flow. Tunnelling between modes gives 91% of it, or 1.9 W/(m K), which is left out of the shares of the heat above. In grains of 100 nm, whose walls scatter every phonon, it is 2.07 W/(m K), or 100% as much. That includes 1.9 W/(m K) of tunnelling, which was calculated again with the walls' scattering added to the modes' widths. Of the heat in those grains, tunnelling aside, half is carried below 30 cm⁻¹ and nine tenths below 80, and the lowest three branches carry 49%. Tunnelling isn't calculated again for the mean values without four-phonon scattering and with one isotope of each element, but is held at 1.9 W/(m K).", "By the fitted force constants, the lowest optical mode at Γ is 29 cm⁻¹, moving the atoms mostly along a, with 75% of its kinetic energy on Cs and 23% on C; and the lowest mode of the waves that double the cell, at q = (1/2, 0, 0), is 20 cm⁻¹, moving the atoms mostly along b, with 74% of its kinetic energy on Cs and 24% on C. Under 40 cm⁻¹ the fit can be off by tens of cm⁻¹, and can hide a weak instability. A mode can be low because its atoms are heavy, so these shares needn't show which atom is held most loosely.", "At 600 K its phonons are strongly damped. Heat then also shifts their frequencies, which is left out, and can change the value by a third or more. The widths and the four-phonon share may be too high, and the conductivity too low, since the crystal has stiff bonds, with phonons up to 3215 cm⁻¹, and where such bonds swing, as in a molecular ion, this method can overstate four-phonon scattering. Hydrogen's zero-point motion is large, and its effect on the force constants is left out. In our test, r²SCAN gave LiH 1.5 times its measured conductivity, and NaH 3 times a pressed pellet's.", "In its harmonic spectrum, by frozen waves, a mode at Γ or on the zone's boundary is too soft, beside the calculation's noise, to be sure of its frequency or that it's real.", "The remaining notes are on the crystal's structure and ground state.", "Its volume ends 7% smaller than in the measured structure from which it began. The calculation leaves out thermal and zero-point expansion."]}, "run_times": {"this_property": ["Drawing of randomly displaced supercells: 3 s on 4 vCPUs (AMD EPYC).", "r²SCAN+rVV10 single point, 40 runs: from 12 s (132 atoms, 6 k-points) to 45 s (220 atoms, 2×2×2 k-mesh) on 16 vCPUs (AMD EPYC), summing to 14 min.", "r²SCAN DFPT permittivity and Born charges with their ground state (44 atoms, 24 k-points, further k-points of its own for the field's response): 18 s on 16 vCPUs (AMD EPYC).", "phono3py and FourPhonon, phonon Boltzmann transport with three-phonon scattering and randomly sampled four-phonon processes, after a fit of force constants to given forces (44 atoms, 105 three-phonon q-points): 7.6 min on 16 vCPUs (AMD EPYC).", "Together these used 5.9 vCPU-hours."]}}